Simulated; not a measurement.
{"formula": "YZn9Al2", "space_group": "I4_1/amd", "property": "optical response and colour of a metal", "method": {"name": "r²SCAN", "program": "dft", "known_error": "In our tests on 21 metals, its reflectance near 633 nm missed the measured one by 4 percentage points in the median, but by 19 to 28 in copper, TiN and AuAl₂, and in an earlier test by 38 in VN."}, "notes": ["The spectrum is that of independent particles, without local fields or spin–orbit coupling. The free electrons' damping isn't calculated, but taken as 0.1 eV. The transitions between bands are smeared by 0.1 eV, and their lifetimes, which would smooth peaks and dips, are left out.", "A reflectance is a flat surface's at normal incidence, and the colour is that of its mirror reflection in daylight. They and ε are means over polarisations. The film is free-standing and has that mean ε, and the sunlight is AM1.5G. The sphere is far smaller than the wavelength, and a value for a range is a mean over photon energy.", "The lowest plasmon is taken as the first energy at which ε₁ rises through zero with an ε₂ under 2, or under 5 if that zero is sharp. The strongest peak of energy loss can lie far higher. Over 8 eV ε₁ often grazes zero, so the plasmon can be many eV wide, and another zero could have counted. Its energy hasn't been tested against measurement."], "structure": {"origin_choice": 2, "cell": {"a": 10.429, "c": 6.931}, "sites": [["Y", "4a", 0, 0.75, 0.125], ["Zn", "4b", 0, 0.25, 0.375], ["Zn", "32i", 0.1213, 0.0435, 0.1738], ["Al", "8d", 0, 0, 0.5]], "relaxed_in": "r²SCAN", "starting_structure": "a calculated one from the Alexandria database"}, "values": {"unscreened_plasma_energy_of_free_electrons_eV": 3.73, "least_unscreened_plasma_energy_over_polarisations_eV": 3.24, "polarisation_of_plasmon_and_onset": "along c", "lowest_plasmon_eV": 13.35, "interband_onset_eV": null, "reflectance_percent": {"450 nm": 73, "550 nm": 71, "633 nm": 72, "650 nm": 71}, "permittivity_at_633_nm": {"ε1": -16, "ε2": 42}, "interband_ε2": {"0.5 eV": 141, "0.75 eV": 97, "1 eV": 67, "1.25 eV": 56, "1.5 eV": 51, "2 eV": 40, "3 eV": 18, "5 eV": 3.9}, "plasmonic_quality_−ε1/ε2_at_633_nm": 0.37, "colour_CIELAB": {"L*": 88, "a*": 0, "b*": -1, "C*": 1}, "sunlight_absorbed_by_an_opaque_piece_percent": 28, "daylight_through_a_10_nm_film_percent": 10, "width_of_hyperbolic_range_eV": 0.0, "absorption_of_a_small_sphere_in_water_um2_per_um3": {"400 to 700 nm": 7.5, "700 to 1350 nm": 2.6}, "mean_interband_ε2_from_800_to_2500_nm": 78}, "ground_state": {"method": "r²SCAN", "program": "dft", "energy_above_hull_meV_per_atom": 50, "magnetic_order": "none"}, "notes_on_the_results": {"notes": ["The free electrons' plasma energy is 3.73 eV (3.2 across c and 4.6 along c). The plasmon is given for light polarised along c, where the crystal conducts best. With the transitions between bands, the lowest plasmon lies at 13.35 eV, where that polarisation's ε₁ rises through zero and ε₂, with the free electrons' part, is 0.54.", "For light polarised along c, the ε₂ of the transitions between bands is already over 1 at 0.3 eV, the lowest energy that is looked at, so no onset is given. A clear window, in which it stays under 1 just above the plasmon, is looked for only where the plasmon lies under 5 eV.", "At 633 nm, depending on the polarisation, it reflects 71% across c and 74% along c, a contrast of 3 points.", "The absorption of a small sphere of it in water has no strong, clear peak between 0.5 and 5 eV, but rises to 62 μm² per μm³ by 5 eV. The sphere's plasmon needs ε₁ near −3.5 and a small ε₂.", "From 0.3 eV, the lowest energy that is looked at, to 0.59 eV, ε₁ is negative for one polarisation and positive for another, and that is the widest of several such stretches. But to count as hyperbolic it has to be larger in size than ε₂ in both, and no such range is 0.05 eV wide. Within that stretch it comes nearest at 0.33 eV, where ε is 30 + 179i across c and −91 + 281i along c."]}, "run_times": {"this_property": ["r²SCAN single point with independent-particle optics (24 atoms, 180 k-points, 90-point k-mesh for the optics, 249 bands, k·p interpolation between the k-points): 45 s on 16 vCPUs (AMD EPYC)."]}}